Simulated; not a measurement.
{"formula": "PbS", "space_group": "Fm-3m", "property": "point defect", "of": {"defect": "interstitial Fe"}, "method": {"name": "r²SCAN+rVV10 supercell at one k-point, searched from several starting structures in PBEsol, corrected for its size, and set against HSE06's band edges, with the energies of the states that are stable or nearly so from a larger supercell of 128 atoms", "program": "VASP 6.6.1, with our DFT code for the band edges and the permittivity, and pydefect 0.10.1 for the correction", "known_error": "Twenty-nine levels of Ti to Cu, nearly all in tetrahedral semiconductors, were 0.2 eV from measured ones on average, but both in gaps of over 3.5 eV were 0.8 too high; formation energies were 0.5 eV off for Schottky and Frenkel pairs, nearly all in halides, and a like calculation of neutral oxygen vacancies was 0.8 eV off; those tests had no larger supercell. This method failed a later check on impurities in Ge, which was that check's only host with a gap under 1 eV. It missed 7 of 21 measured levels, and we allowed at most a fifth. With each missed one put at a band edge, it was off by 24% of the gap on average, and a guess of mid-gap by 23%. That leaves out 9 more, which it hadn't settled or hadn't been run for."}, "notes": ["Charges from +4 to 0 were calculated, in a supercell of 54 atoms whose images lie 12.6 Å apart. There, at one mean-value k-point, away from Γ, VASP relaxed 24 defect structures with PBEsol, and then, with r²SCAN+rVV10, the best at each charge that the defect held. A relaxation stops, often at its first step in the second functional, once it is predicted to gain under 4 meV more in the first or 8 meV in the second, and that gain is counted. One that runs out of steps may have up to 50 meV left. The size correction (after Kumagai and Oba) uses a static permittivity of over 200.", "The remaining notes are on the crystal's structure and ground state.", "The ground state's two gaps alone don't show whether spin–orbit coupling has inverted the bands.", "Without spin–orbit coupling, the gap in r²SCAN+rVV10 of a compound of Pb, Bi or Po can be far wider than the real one, as it is in PbTe and Bi₂Te₃.", "With spin–orbit coupling a gap in r²SCAN+rVV10 is usually too narrow, unless the bands are inverted, so it needn't be nearer the real one than the gap without."], "caution": "Some of these results are doubtful; see the notes after them.", "values": {"host_band_gap_eV": 0.81, "stable_charges": [3, 2, 1, 0], "further_charges_may_be_stable": true, "transition_levels": [{"charges": "+3/+2", "above_valence_band_eV": 0.14, "below_conduction_band_eV": 0.67}, {"charges": "+2/+1", "above_valence_band_eV": 0.71, "below_conduction_band_eV": 0.09}, {"charges": "+1/0", "above_valence_band_eV": null, "below_conduction_band_eV": null}], "formation_energy_with_fermi_level_at_valence_band_top_eV": {"+3": 0.55, "+2": 0.69, "+1": 1.4, "0": null}, "formation_energy_with_fermi_level_in_mid_gap_eV": 1.49, "growth_for_these_energies": {"favours_the_defect": "most", "chemical_potentials_from_elements_at_0_K_eV": {"Fe": 0.0}, "in_equilibrium_with": ["elemental Fe"]}, "unpaired_electrons": {"+3": 5, "+2": 4, "+1": 3}}, "structure": {"cell": {"a": 5.941}, "sites": [["Pb", "4a", 0, 0, 0], ["S", "4b", 0.5, 0.5, 0.5]], "relaxed_in": "r²SCAN+rVV10", "starting_structure": "a measured one from the Crystallography Open Database"}, "ground_state": {"method": "r²SCAN+rVV10", "program": "our DFT code", "energy_above_hull_meV_per_atom": 0, "magnetic_order": "none"}, "notes_on_the_results": {"notes": ["Aligned by the mean electrostatic potential, HSE06's valence-band top lies 0.16 eV below r²SCAN+rVV10's, and its conduction-band bottom 0.06 eV above r²SCAN+rVV10's, whose gap is 0.59 eV with the supercell's settings. These values leave out spin–orbit coupling, which narrows the ground state's gap by 0.48 eV. Unless it is said below, a deep level stays put while those edges move, so its depth changes by that edge's shift.", "With r²SCAN+rVV10, VASP also relaxed the states that are stable or nearly so in a larger supercell, of 128 atoms whose images lie 16.8 Å apart, and corrected them likewise. That changed their energies by +0.03 eV at +3, +0.01 eV at +2, +0.08 eV at +1 and +0.19 eV at 0. The results include those changes, while the structures and any other state's energy are the first cell's. Counting from the valence-band top, the first cell alone gave (+3/+2) at 0.15 eV; (+2/+1) at 0.64 eV; (+1/0) not settled.", "The level (+1/0) isn't given: a further electron may well be held like the one before it, but this method can't show how deeply. It isn't known whether the defect can turn negative.", "At a charge of +2, with four unpaired electrons and 88% of the atoms' spin on one Fe, it has 4 S at 2.30 to 2.50 Å. At a charge of +1, with three unpaired electrons and 92% of the atoms' spin on one Fe, it has 4 S at 2.26 to 2.65 Å. At a charge of +3, with five unpaired electrons and 80% of the atoms' spin on one Fe, it has 4 S at 2.29 to 2.32 Å.", "Where Fe has a partly filled d or f shell, its levels are less sure, since r²SCAN misplaces such a shell. That near the valence-band top, and at so high a charge, (+3/+2) may not lie in the gap at all, given the error of the correction for the cell's size.", "These further numbers aren't settled. By r²SCAN+rVV10's own states, at +4, +3, +2, +1 and 0, (+1/0) lies 0.38 eV inside the conduction band. A carrier in a wide orbital is counted from its band edge there, and moves with it from r²SCAN to HSE06. The energy of so spread an electron depends on the cell. At its one k-point, the perfect crystal's lowest empty level lies 0.33 eV above the conduction-band bottom.", "These numbers aren't settled, and are only for information. With the Fermi level at the valence-band top, the formation energy came out at 2.21 eV or less at a charge of 0. A bound isn't a run's energy, but that of the next charge with a weakly bound carrier added.", "With the Fermi level at the valence-band top, the formation energy is 2.20 eV at a charge of +4. By these runs that charge is never stable, and in a larger cell the defect may not keep it.", "The level (+3/+2) lies inside r²SCAN's own valence band, and would leave the gap if it moved with that edge to HSE06's. Only its likeliest places were calculated, so a lower one may have been missed. Only the nearest neighbours are listed, so longer bonds may be left out.", "This defect has settled charges or levels only in r²SCAN+rVV10, so no other functional confirms them.", "Across a series of dopants between the atoms in this crystal, r²SCAN+rVV10 and HSE06 mostly agree on the trend of the levels that both give as values. Among 5 dopants, 10 pairs of those levels have the same charges and lie at least 5% of the gap apart in some functional, and both put 9 of these pairs in the same order. That leaves out any level that one of them doesn't settle, on which they may agree less. DD-RSH-CAM has too few of those levels to be compared."]}, "run_times": {"this_property": ["Our DFT code, r²SCAN single point, 2 runs (2 atoms): 3 s (6×6×6 k-mesh) and 3 s (9×9×9 k-mesh) on 4 vCPUs.", "Our DFT code, r²SCAN single point with band energies, 3 runs (2 atoms): from 2 s (432 k-points, bands at 12 k-points) to 4 s (7×7×7 k-mesh, bands at 4 k-points) on 4 vCPUs (AMD EPYC), summing to 10 s.", "Our DFT code, HSE06 single point with band energies (2 atoms, 7×7×7 k-mesh, bands at 1 k-point): 10 s on 16 vCPUs (AMD EPYC).", "Our DFT code, r²SCAN DFPT Γ-point phonons, permittivity and Born charges with their ground state (2 atoms, 9×9×9 k-mesh, further k-points of its own for the field's response): 24 s on 4 vCPUs (AMD EPYC).", "Our DFT code, r²SCAN DFPT Γ-point phonons with their ground state (2 atoms, 14×14×14 k-mesh): 8 s on 16 vCPUs (AMD EPYC).", "pydefect, finite-size charge corrections, 29 runs: 1 to 3 s each on 4 vCPUs, summing to 64 s.", "Its runs, timed or not, include those on the perfect crystal, and any on an element, but not those behind its hull of competing phases."]}}